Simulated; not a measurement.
{"formula": "ScMnCu4Zn2", "space_group": "P4/mmm", "property": "orbital make-up of the electronic states", "method": {"name": "r²SCAN, with Löwdin's projections of the states", "program": "our DFT code", "known_error": "In our tests on 61 crystals, our DFT code and VASP agreed within 0.05 eV on a centre and 1 point on a share nine times in ten, but another choice of orbitals often changes a share by 10 to 60% of itself, and typically moves a centre by 0.1 eV, or by 0.3 for an early metal's d and 0.7 for a metal's p."}, "notes": ["Our DFT code projects the states on free atoms' orbitals, made orthogonal by Löwdin's method, and our own script averages over energy, so counts and shares are approximate.", "A shell's centre is the mean energy of the middle 80% of its filled states, over all its element's atoms, and its marks are the means around their 10% and 90% points. Its count includes its share of the bonds, so a formally empty shell has one too.", "In our tests against measurement (in arXiv:1505.05245 and arXiv:2007.11150), r²SCAN put the d states of Zn and Cd 1.6 to 3.2 eV too high.", "Energies are from the Fermi level, and states are counted down to −12 eV, or −17 for Sc 3d and Zn 3d. A shell may have gaps between its marks, so its centre is a mean and needn't be a level. Weight in a distant band can pull a mark far out, and the centre too.", "Densities of states are of both spins, and are converged to about 5%, except beside narrow peaks and in dips. Those at the Fermi level are averaged over about 0.1 eV, so beside a steep edge they take in its tail.", "The d shell of Sc is wide enough to take in part of the neighbours' states, so its weight in the filled states and at the Fermi level can be too high.", "The remaining notes are on the crystal's structure and ground state.", "r²SCAN can give a metal moments that are too large, or that the real one lacks, and can choose the wrong order."], "caution": "Some of these results are doubtful; see the notes after them.", "structure": {"cell": {"a": 4.272, "c": 5.969}, "sites": [["Sc", "1a", 0, 0, 0], ["Mn", "1d", 0.5, 0.5, 0.5], ["Cu", "4i", 0, 0.5, 0.2665], ["Zn", "1b", 0, 0, 0.5], ["Zn", "1c", 0.5, 0.5, 0]], "relaxed_in": "r²SCAN", "starting_structure": "a calculated one from the Open Quantum Materials Database"}, "values": {"filled_shells": {"Sc 3d": {"electrons_per_atom": 2.2, "centre_eV": -2.24, "lower_mark_eV": -5.5, "upper_mark_eV": -0.2}, "Mn 3d": {"electrons_per_atom": 5.7, "centre_eV": -3.14, "lower_mark_eV": -4.8, "upper_mark_eV": -1.2}, "Cu 3d": {"electrons_per_atom": 9.7, "centre_eV": -3.36, "lower_mark_eV": -4.3, "upper_mark_eV": -2.5}, "Zn 3d": {"electrons_per_atom": 10.0, "centre_eV": -7.39, "lower_mark_eV": -7.6, "upper_mark_eV": -7.0}}, "states_at_the_fermi_level_per_eV_per_atom": 0.43, "mean_states_per_eV_per_atom_in_ranges_from_the_fermi_level": {"−1.5 to 0 eV": 0.42, "−0.3 to 0 eV": 0.42, "0 to 0.3 eV": 0.42, "0 to 1.5 eV": 0.38}, "shares_at_the_fermi_level_percent": {"Sc 3d": 30, "Mn 3d": 17, "Cu 3d": 11, "Zn 3d": 1, "the rest": 41}, "states_at_the_fermi_level_per_eV_per_atom_of_its_element": {"Sc 3d": 1.06, "Mn 3d": 0.59, "Cu 3d": 0.094, "Zn 3d": 0.01}}, "ground_state": {"method": "r²SCAN", "program": "our DFT code", "energy_above_hull_meV_per_atom": 72, "magnetic_order": "antiferromagnetic"}, "notes_on_the_results": {"notes": ["Within 1.5 eV of the Fermi level the density of states, per eV and atom and averaged over about 0.1 eV, is highest (0.46) at −0.70 eV. Within 1.5 eV of the Fermi level it is lowest (0.28) at +1.05 eV.", "The rest of the states lies in shells that aren't named, such as most elements' outer s, or in no orbital, as between the atoms. At the Fermi level it is so large that the named shells are a poor description. Most metals' empty p shells aren't projected on, so their neighbours' counts and shares take in part of that weight."]}, "run_times": {"this_property": ["Our DFT code, r²SCAN single point with density of states (16 atoms, 192 k-points, 1,350-point k-mesh for the density of states, spin-polarised): 48 s on 16 vCPUs (Intel Xeon)."]}}